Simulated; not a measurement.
{"formula": "NiCr3(SO4)6", "space_group": "R3", "property": "electric field gradients and quadrupole couplings", "method": {"name": "r²SCAN+U (U = 2.4 eV on Ni and 1 eV on Cr)", "program": "our DFT code", "known_error": "In our tests on 74 crystals, none a known magnet or with a U, 83 quadrupole couplings lay typically 10% from the measured ones, but small ones can be far off, and in four salts with nearly degenerate d orbitals Fe's Mössbauer splittings were mostly 1.6 to 3 times too large."}, "notes": ["The gradients are for atoms at rest. Vzz is the tensor's principal value of largest size. A coupling is the size of eQVzz/h, for the isotope's tabulated quadrupole moment Q (Stone, IAEA, INDC(NDS)-0833, 2021). A site's number counts its element's sites in the structure's order.", "The gradient at Ni is less sure than the known error says. In our repeats of gradients over 0.3 × 10²¹ V/m² that passed our other checks, our DFT code's and VASP's sizes differed by over a quarter at 17 of 48 sites of Ni and 12 of 44 of Ir, against 4% of all others.", "The gradients are those of the magnetic state, whose order, uneven filling of the orbitals or slight distortion can give a site a gradient or an asymmetry that the structure's symmetry forbids. Where it makes a site's atoms differ, the largest is given. An NQR line leaves out the hyperfine field of that order, which would split it.", "The remaining notes are on the crystal's structure and ground state.", "In our tests on oxides, the gap in r²SCAN with a U missed measured ones by 0.5 eV on average, and was about as often too wide as too narrow.", "r²SCAN+U can choose the wrong magnetic order, or give one to a crystal that really has none."], "caution": "Some of these results are doubtful; see the notes after them.", "structure": {"cell": {"a": 8.136, "c": 22.059}, "sites": [["Ni", "3a", 0, 0, -0.0006], ["Cr", "3a", 0, 0, 0.2064], ["Cr", "3a", 0, 0, 0.4937], ["Cr", "3a", 0, 0, 0.6995], ["S", "9b", 0.001, 0.7097, 0.0992], ["S", "9b", 0.0504, 0.3777, 0.2673], ["O", "9b", -0.0154, 0.1897, 0.5424], ["O", "9b", 0.0471, 0.8316, 0.442], ["O", "9b", 0.0864, 0.8612, 0.7489], ["O", "9b", 0.0867, 0.853, 0.0521], ["O", "9b", 0.1418, 0.6875, 0.8238], ["O", "9b", 0.1624, 0.4659, 0.9296], ["O", "9b", 0.1872, 0.4281, 0.6138], ["O", "9b", 0.1996, 0.4448, 0.3157]], "relaxed_in": "r²SCAN+U (U = 2.4 eV on Ni and 1 eV on Cr)", "starting_structure": "a calculated one from the Materials Project"}, "values": {"sites": {"Ni": {"Vzz_1e21_V_per_m2": -0.195, "asymmetry": 0.0, "isotope": "61Ni", "quadrupole_coupling_size_MHz": 0.765, "highest_NQR_line_MHz": 0.382}, "Cr1": {"Vzz_1e21_V_per_m2": -0.175, "asymmetry": 0.0, "isotope": "53Cr", "quadrupole_coupling_size_MHz": 0.634, "highest_NQR_line_MHz": 0.317}, "Cr2": {"Vzz_1e21_V_per_m2": 1.35, "asymmetry": 0.0, "isotope": "53Cr", "quadrupole_coupling_size_MHz": 4.91, "highest_NQR_line_MHz": 2.45}, "Cr3": {"Vzz_1e21_V_per_m2": 4.98, "asymmetry": 0.0, "isotope": "53Cr", "quadrupole_coupling_size_MHz": 18.1, "highest_NQR_line_MHz": 9.03}, "S1": {"Vzz_1e21_V_per_m2": -2.04, "asymmetry": 0.25, "isotope": "33S", "quadrupole_coupling_size_MHz": 3.43, "highest_NQR_line_MHz": 1.73}, "S2": {"Vzz_1e21_V_per_m2": -2.42, "asymmetry": 0.98, "isotope": "33S", "quadrupole_coupling_size_MHz": 4.06, "highest_NQR_line_MHz": 2.33}, "O1": {"Vzz_1e21_V_per_m2": 14.9, "asymmetry": 0.23, "Vzz_axis": "towards a neighbouring S", "isotope": "17O", "quadrupole_coupling_size_MHz": 9.21, "highest_NQR_line_MHz": 2.73}, "O2": {"Vzz_1e21_V_per_m2": 14.4, "asymmetry": 0.31, "Vzz_axis": "towards a neighbouring S", "isotope": "17O", "quadrupole_coupling_size_MHz": 8.91, "highest_NQR_line_MHz": 2.62}, "O3": {"Vzz_1e21_V_per_m2": 14.6, "asymmetry": 0.16, "Vzz_axis": "towards a neighbouring S", "isotope": "17O", "quadrupole_coupling_size_MHz": 9.06, "highest_NQR_line_MHz": 2.71}, "O4": {"Vzz_1e21_V_per_m2": 13.6, "asymmetry": 0.16, "Vzz_axis": "towards a neighbouring S", "isotope": "17O", "quadrupole_coupling_size_MHz": 8.39, "highest_NQR_line_MHz": 2.5}, "O5": {"Vzz_1e21_V_per_m2": 14.9, "asymmetry": 0.04, "Vzz_axis": "towards a neighbouring S", "isotope": "17O", "quadrupole_coupling_size_MHz": 9.23, "highest_NQR_line_MHz": 2.77}, "O6": {"Vzz_1e21_V_per_m2": 14.2, "asymmetry": 0.27, "Vzz_axis": "towards a neighbouring S", "isotope": "17O", "quadrupole_coupling_size_MHz": 8.79, "highest_NQR_line_MHz": 2.6}, "O7": {"Vzz_1e21_V_per_m2": 13.9, "asymmetry": 0.16, "Vzz_axis": "towards a neighbouring S", "isotope": "17O", "quadrupole_coupling_size_MHz": 8.61, "highest_NQR_line_MHz": 2.57}, "O8": {"Vzz_1e21_V_per_m2": 14.4, "asymmetry": 0.24, "Vzz_axis": "towards a neighbouring S", "isotope": "17O", "quadrupole_coupling_size_MHz": 8.89, "highest_NQR_line_MHz": 2.64}}}, "ground_state": {"method": "r²SCAN+U", "program": "our DFT code", "energy_above_hull_meV_per_atom": 17, "magnetic_order": "ferrimagnetic", "kind_of_order_is_decided_in_this_method": false}, "notes_on_the_results": {"notes": ["By Löwdin's projections, O1's p orbital along the axis of Vzz holds 1.45 electrons, and the two across it 1.79 each on average; O3's p orbital along the axis of Vzz holds 1.44 electrons, and the two across it 1.77 each on average; O5's p orbital along the axis of Vzz holds 1.45 electrons, and the two across it 1.79 each on average. These counts move charge from anions to cations, so they compare only between sites with like neighbours, and to about 0.03 electron. In our tests such counts followed large changes of a gradient, but not always those of about 10%.", "Where the asymmetry is near 1, Vzz's sign and axis say little.", "The remaining notes are on the crystal's structure and ground state.", "The magnetic order is undecided, since the lowest states are too close to rank with confidence.", "The electrons with a U may settle in several states, and this is the lowest that a search found in this cell."]}, "run_times": {"this_property": ["Our DFT code, r²SCAN+U single point with electric field gradients, 2 runs (34 atoms, spin-polarised): 92 s (5×5×5 k-mesh) and 3.5 min (320 k-points) on 16 vCPUs (AMD EPYC).", "Our DFT code, r²SCAN+U single point (34 atoms, 6×6×6 k-mesh, spin-polarised): 3.3 min on 16 vCPUs (AMD EPYC).", "Together these used 2.2 vCPU-hours."]}}